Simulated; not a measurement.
{"material": "amorphous Lu₂O₃ on Si", "family": "amorphous insulators on silicon, germanium and other cubic channels", "design": {"channel": "Si", "host": "Lu", "guest": null, "share": 0.5, "nitrogen": 0}, "what": "one periodic stack of amorphous Lu₂O₃ and Si(001), with two interfaces", "formula": "Lu44O82Si88", "method": "A stack is periodic, with two abrupt interfaces on Si(001), and has no native oxide, interlayer, hydrogen or fixed charge. The insulator has just enough extra anions to take the electrons of the faces' cut bonds. The insulator was melted and quenched between the faces by the learned potential PET-MAD, with every mass set to 25 u, under restraints that keep the channel whole, its back bonds free of anions, the anions apart and the film unpolarised. Then r²SCAN relaxed it for up to about eight steps at one k-point, with the channel's inner planes held, and lined up the two sides by the potentials at their atoms. The insulator's edges are medians over 6 cells of the glass alone, which PET-MAD quenched and r²SCAN relaxed. They are from PBE0 with 1/ε∞ of exact exchange, in one snapshot of PET-MAD's zero-point and 300 K vibrations. The channel's edges are HSE06's at r²SCAN's lattice, with the valence edge raised as spin–orbit coupling raises r²SCAN's. The code is our DFT code, but for the channel's lattice and spin–orbit shift and the glass's ε∞, which are VASP's.", "check_against_measurements": {"summary": "This method failed its check, against internal photoemission from one group on 12 channels and photoemission from seven groups on silicon. Between channels, a change in the insulator's conduction edge over the channel's valence edge was 0.68 eV off (root mean square), where 0.5 was allowed and predicting no change gives 0.70. A change of insulator was 0.69 eV off for electrons, against 0.64, and 0.87 for holes, against 0.92. Without silica, both were about twice as far off as predicting no change. Against internal photoemission, the conduction edges of insulators other than silica lay 0.5 eV too low on silicon, on average, and 0.5 eV too high on germanium. Barriers for holes were 0.7 eV too high on average, and Al₂O₃'s and HfO₂'s on silicon 0.9 to 2.3 eV too high. Nine of the alloy channels weren't compared, SiGe among them. The channel's gap, which the barrier for electrons subtracts, is unchecked, as are the density, the permittivity and the bonds.", "properties": {}}, "caveats": ["The potential feels no long-range field, and it sets where the ions near the interface end up, and so the interface's dipole. Melting eight pairs again in r²SCAN moved their mean barriers by up to 0.7 eV, and the standard errors leave that out.", "A stack has a gap if r²SCAN gives it over 0.3 eV at its one k-point. The others are averaged in, and the mean is unsound if they are the majority.", "By our own rule, a cell is partly crystallised if its cations' strongest Bragg peak is over half a perfect crystal's. Glassy ones have 0.15 to 0.4 of it, and some lie between.", "The hybrid's gaps of these glasses can miss those of real films by about 2 eV either way. Silica's is 9.9 eV against a measured 8.9 (Afanas'ev and Stesmans, 2000)."], "against_photoemission": "In this design's mean, the insulator's conduction edge over the channel's valence edge is 0.21 eV below one group's measured value, and the barrier for holes is 0.30 eV above what follows from that group's gap of the insulator.", "this_stack": {"electron_barrier_ev": 1.875, "hole_barrier_ev": 2.502, "r2scan_gap_at_one_k_point_ev": 1.133}, "mean_of_all_stacks": {"electron_barrier_ev": 1.777, "hole_barrier_ev": 2.6, "percent_with_a_gap": 90.0}, "partly_crystallised": false, "strongest_bragg_peak_of_the_cations": 0.28, "mean_atom_of_the_channel_faces": {"bonds_to_insulator_anions": 2.0, "bonds_to_insulator_cations": 0.0, "bonds_along_the_face": 0.0, "share_with_under_four_bonds": 0.0}, "largest_force_left_ev_angstrom": 0.101, "quench_ps": 13.8, "structure_from_learned_potential": {"lattice_angstrom": [[10.88, 0.0, 0.0], [0.0, 10.88, 0.0], [0.0, 0.0, 30.519]], "sites_fractional": [["Si", 0.0208, 0.0089, 0.4478], ["Si", 0.2276, 0.2219, 0.4495], ["Si", 0.026, 0.5257, 0.4542], ["Si", 0.2318, 0.7326, 0.4418], ["Si", 0.5267, 0.0212, 0.4424], ["Si", 0.7313, 0.2298, 0.4409], ["Si", 0.5099, 0.5184, 0.4517], ["Si", 0.7111, 0.7323, 0.4487], ["Si", 0.1217, 0.3737, 0.4069], ["Si", 0.3729, 0.1255, 0.4025], ["Si", 0.1199, 0.8713, 0.3992], ["Si", 0.3725, 0.6166, 0.4017], ["Si", 0.6185, 0.3785, 0.4028], ["Si", 0.8741, 0.1141, 0.4019], ["Si", 0.6251, 0.8735, 0.3988], ["Si", 0.8691, 0.6219, 0.4086], ["Si", 0.9977, 0.25, 0.359], ["Si", 0.2508, 0.9977, 0.3568], ["Si", 0.9905, 0.7449, 0.3581], ["Si", 0.2455, 0.4933, 0.358], ["Si", 0.4963, 0.2522, 0.3573], ["Si", 0.7515, 0.9963, 0.3554], ["Si", 0.4948, 0.7474, 0.3567], ["Si", 0.7511, 0.4989, 0.3588], ["Si", 0.125, 0.125, 0.3119], ["Si", 0.375, 0.375, 0.3119], ["Si", 0.125, 0.625, 0.3119], ["Si", 0.375, 0.875, 0.3119], ["Si", 0.625, 0.125, 0.3119], ["Si", 0.875, 0.375, 0.3119], ["Si", 0.625, 0.625, 0.3119], ["Si", 0.875, 0.875, 0.3119], ["Si", 0.0, 0.0, 0.2674], ["Si", 0.25, 0.25, 0.2674], ["Si", 0.0, 0.5, 0.2674], ["Si", 0.25, 0.75, 0.2674], ["Si", 0.5, 0.0, 0.2674], ["Si", 0.75, 0.25, 0.2674], ["Si", 0.5, 0.5, 0.2674], ["Si", 0.75, 0.75, 0.2674], ["Si", 0.125, 0.375, 0.2228], ["Si", 0.375, 0.125, 0.2228], ["Si", 0.125, 0.875, 0.2228], ["Si", 0.375, 0.625, 0.2228], ["Si", 0.625, 0.375, 0.2228], ["Si", 0.875, 0.125, 0.2228], ["Si", 0.625, 0.875, 0.2228], ["Si", 0.875, 0.625, 0.2228], ["Si", 0.0, 0.25, 0.1782], ["Si", 0.25, 0.0, 0.1782], ["Si", 0.0, 0.75, 0.1782], ["Si", 0.25, 0.5, 0.1782], ["Si", 0.5, 0.25, 0.1782], ["Si", 0.75, 0.0, 0.1782], ["Si", 0.5, 0.75, 0.1782], ["Si", 0.75, 0.5, 0.1782], ["Si", 0.125, 0.125, 0.1337], ["Si", 0.375, 0.375, 0.1337], ["Si", 0.125, 0.625, 0.1337], ["Si", 0.375, 0.875, 0.1337], ["Si", 0.625, 0.125, 0.1337], ["Si", 0.875, 0.375, 0.1337], ["Si", 0.625, 0.625, 0.1337], ["Si", 0.875, 0.875, 0.1337], ["Si", 0.9983, 0.0015, 0.0859], ["Si", 0.2453, 0.254, 0.0888], ["Si", 0.9933, 0.5069, 0.0877], ["Si", 0.2458, 0.754, 0.0912], ["Si", 0.4979, 0.0, 0.0914], ["Si", 0.7518, 0.2474, 0.0884], ["Si", 0.4978, 0.5015, 0.0891], ["Si", 0.7509, 0.7501, 0.087], ["Si", 0.1174, 0.379, 0.0443], ["Si", 0.3703, 0.1213, 0.0479], ["Si", 0.1288, 0.8732, 0.0432], ["Si", 0.3668, 0.6293, 0.0477], ["Si", 0.6227, 0.3742, 0.0459], ["Si", 0.8717, 0.1248, 0.039], ["Si", 0.6167, 0.8751, 0.0461], ["Si", 0.8723, 0.6302, 0.0377], ["Si", 0.9775, 0.2786, 0.9968], ["Si", 0.2747, 0.9815, 0.0003], ["Si", 0.027, 0.7384, 0.9945], ["Si", 0.2263, 0.5255, 0.0032], ["Si", 0.5071, 0.2302, 0.0052], ["Si", 0.7125, 0.0171, 0.9999], ["Si", 0.4724, 0.7667, 0.0027], ["Si", 0.7585, 0.4761, 0.998], ["O", 0.2928, 0.8117, 0.4822], ["O", 0.5487, 0.7188, 0.6353], ["O", 0.4451, 0.2759, 0.9587], ["O", 0.995, 0.8167, 0.9512], ["O", 0.4328, 0.8332, 0.8333], ["Lu", 0.5622, 0.744, 0.7069], ["Lu", 0.1727, 0.0948, 0.8131], ["Lu", 0.991, 0.1719, 0.7322], ["O", 0.6903, 0.243, 0.5565], ["O", 0.6267, 0.1288, 0.4635], ["O", 0.6142, 0.1327, 0.9851], ["O", 0.9516, 0.1859, 0.6629], ["Lu", 0.4718, 0.0252, 0.8145], ["Lu", 0.8377, 0.9979, 0.8134], ["O", 0.9404, 0.9605, 0.6121], ["O", 0.3007, 0.7322, 0.5625], ["O", 0.4316, 0.7287, 0.7575], ["Lu", 0.128, 0.5683, 0.553], ["O", 0.1469, 0.912, 0.8339], ["O", 0.2717, 0.1942, 0.6403], ["O", 0.6549, 0.0905, 0.6412], ["O", 0.1647, 0.7479, 0.7528], ["Lu", 0.8246, 0.135, 0.6048], ["O", 0.5051, 0.6968, 0.9573], ["O", 0.3845, 0.883, 0.9848], ["O", 0.4088, 0.9025, 0.6729], ["O", 0.6908, 0.4996, 0.5568], ["O", 0.8669, 0.0181, 0.7411], ["O", 0.1192, 0.6171, 0.8436], ["O", 0.6419, 0.7817, 0.8761], ["Lu", 0.4583, 0.7893, 0.5228], ["Lu", 0.7165, 0.4823, 0.7593], ["Lu", 0.4622, 0.8393, 0.9015], ["O", 0.7413, 0.9897, 0.5633], ["Lu", 0.2485, 0.8915, 0.7175], ["O", 0.0418, 0.7581, 0.5564], ["O", 0.1886, 0.0406, 0.5727], ["Lu", 0.2832, 0.4144, 0.6485], ["Lu", 0.678, 0.0868, 0.72], ["O", 0.9712, 0.5148, 0.7715], ["Lu", 0.442, 0.0802, 0.6378], ["O", 0.1495, 0.1299, 0.8807], ["Lu", 0.1678, 0.8861, 0.5336], ["O", 0.2363, 0.3821, 0.8754], ["Lu", 0.6632, 0.8845, 0.6211], ["O", 0.1454, 0.2562, 0.7691], ["Lu", 0.3463, 0.754, 0.6306], ["O", 0.4466, 0.1878, 0.5717], ["O", 0.2973, 0.6069, 0.6756], ["Lu", 0.9249, 0.6392, 0.8277], ["Lu", 0.9501, 0.1961, 0.8819], ["O", 0.77, 0.4194, 0.6498], ["Lu", 0.2332, 0.2456, 0.9271], ["O", 0.4924, 0.1493, 0.7013], ["Lu", 0.4065, 0.4007, 0.833], ["Lu", 0.1039, 0.0499, 0.6388], ["O", 0.7461, 0.7956, 0.4943], ["Lu", 0.5769, 0.6877, 0.8165], ["O", 0.6972, 0.6977, 0.7576], ["O", 0.693, 0.8835, 0.6931], ["O", 0.733, 0.943, 0.9558], ["O", 0.2566, 0.7849, 0.9014], ["Lu", 0.0902, 0.5877, 0.7211], ["O", 0.9931, 0.4895, 0.5052], ["O", 0.2793, 0.2611, 0.4961], ["O", 0.4997, 0.9169, 0.5777], ["Lu", 0.5896, 0.1904, 0.911], ["Lu", 0.2509, 0.7571, 0.8157], ["O", 0.9715, 0.1407, 0.8117], ["Lu", 0.8666, 0.8544, 0.5423], ["O", 0.5877, 0.6492, 0.4649], ["O", 0.2934, 0.4722, 0.9589], ["O", 0.5051, 0.4318, 0.6208], ["O", 0.2691, 0.4941, 0.7858], ["O", 0.8737, 0.6359, 0.895], ["Lu", 0.9873, 0.7542, 0.6274], ["O", 0.8702, 0.3802, 0.9851], ["O", 0.5446, 0.3673, 0.8844], ["Lu", 0.3975, 0.5398, 0.7379], ["O", 0.4665, 0.4668, 0.4981], ["Lu", 0.4893, 0.498, 0.9334], ["O", 0.9591, 0.3861, 0.8626], ["O", 0.7937, 0.744, 0.6019], ["O", 0.7128, 0.289, 0.7326], ["O", 0.1406, 0.0587, 0.7107], ["O", 0.5313, 0.4973, 0.7899], ["Lu", 0.6788, 0.5705, 0.6199], ["Lu", 0.2157, 0.5906, 0.9019], ["Lu", 0.5849, 0.0791, 0.5386], ["O", 0.8118, 0.3011, 0.4759], ["O", 0.4909, 0.9597, 0.4898], ["O", 0.1105, 0.4171, 0.6841], ["O", 0.3835, 0.213, 0.8063], ["Lu", 0.5366, 0.3751, 0.5561], ["O", 0.1276, 0.6255, 0.9797], ["Lu", 0.8438, 0.8158, 0.7336], ["O", 0.9454, 0.2825, 0.5806], ["Lu", 0.5858, 0.3467, 0.6796], ["O", 0.6496, 0.027, 0.7883], ["O", 0.0434, 0.2459, 0.9503], ["Lu", 0.32, 0.2013, 0.7356], ["Lu", 0.1055, 0.4134, 0.8142], ["O", 0.5911, 0.5366, 0.7031], ["O", 0.8825, 0.8142, 0.803], ["O", 0.9972, 0.9429, 0.4955], ["Lu", 0.8353, 0.3812, 0.5358], ["O", 0.1655, 0.8506, 0.6492], ["O", 0.2328, 0.4171, 0.58], ["Lu", 0.2553, 0.2243, 0.563], ["O", 0.912, 0.9775, 0.8821], ["O", 0.2234, 0.0438, 0.9559], ["Lu", 0.8121, 0.8198, 0.9098], ["O", 0.0186, 0.5606, 0.6089], ["Lu", 0.7853, 0.452, 0.8872], ["Lu", 0.115, 0.9304, 0.9024], ["O", 0.9483, 0.6977, 0.6934], ["O", 0.1256, 0.1124, 0.4596], ["O", 0.3916, 0.366, 0.7057], ["O", 0.7457, 0.5376, 0.8265], ["O", 0.136, 0.6316, 0.4663], ["O", 0.6859, 0.4979, 0.952], ["O", 0.7679, 0.2418, 0.897], ["Lu", 0.9599, 0.3869, 0.6399], ["O", 0.4053, 0.5827, 0.8775], ["O", 0.3173, 0.0086, 0.769], ["O", 0.4914, 0.0387, 0.8856]]}, "structure_after_r2scan": {"lattice_angstrom": [[10.88, 0.0, 0.0], [0.0, 10.88, 0.0], [0.0, 0.0, 30.519]], "sites_fractional": [["Si", 0.0252, 0.0102, 0.446], ["Si", 0.2298, 0.2254, 0.4477], ["Si", 0.0306, 0.5286, 0.4528], ["Si", 0.237, 0.7355, 0.4404], ["Si", 0.5298, 0.0244, 0.4412], ["Si", 0.7352, 0.2337, 0.4395], ["Si", 0.5131, 0.5209, 0.4501], ["Si", 0.7148, 0.7359, 0.4475], ["Si", 0.123, 0.3762, 0.4059], ["Si", 0.3749, 0.1276, 0.4019], ["Si", 0.1229, 0.8725, 0.3982], ["Si", 0.3753, 0.6178, 0.4008], ["Si", 0.6205, 0.3805, 0.402], ["Si", 0.8762, 0.1153, 0.4014], ["Si", 0.6274, 0.876, 0.3981], ["Si", 0.8716, 0.6236, 0.4084], ["Si", 0.9993, 0.251, 0.3584], ["Si", 0.2528, 0.9997, 0.3562], ["Si", 0.9924, 0.746, 0.3576], ["Si", 0.2469, 0.4949, 0.3572], ["Si", 0.4982, 0.2534, 0.3567], ["Si", 0.7533, 0.9983, 0.3547], ["Si", 0.497, 0.7487, 0.3562], ["Si", 0.7527, 0.5003, 0.3582], ["Si", 0.125, 0.125, 0.3119], ["Si", 0.375, 0.375, 0.3119], ["Si", 0.125, 0.625, 0.3119], ["Si", 0.375, 0.875, 0.3119], ["Si", 0.625, 0.125, 0.3119], ["Si", 0.875, 0.375, 0.3119], ["Si", 0.625, 0.625, 0.3119], ["Si", 0.875, 0.875, 0.3119], ["Si", 0.0, 0.0, 0.2674], ["Si", 0.25, 0.25, 0.2674], ["Si", 0.0, 0.5, 0.2674], ["Si", 0.25, 0.75, 0.2674], ["Si", 0.5, 0.0, 0.2674], ["Si", 0.75, 0.25, 0.2674], ["Si", 0.5, 0.5, 0.2674], ["Si", 0.75, 0.75, 0.2674], ["Si", 0.125, 0.375, 0.2228], ["Si", 0.375, 0.125, 0.2228], ["Si", 0.125, 0.875, 0.2228], ["Si", 0.375, 0.625, 0.2228], ["Si", 0.625, 0.375, 0.2228], ["Si", 0.875, 0.125, 0.2228], ["Si", 0.625, 0.875, 0.2228], ["Si", 0.875, 0.625, 0.2228], ["Si", 0.0, 0.25, 0.1782], ["Si", 0.25, 0.0, 0.1782], ["Si", 0.0, 0.75, 0.1782], ["Si", 0.25, 0.5, 0.1782], ["Si", 0.5, 0.25, 0.1782], ["Si", 0.75, 0.0, 0.1782], ["Si", 0.5, 0.75, 0.1782], ["Si", 0.75, 0.5, 0.1782], ["Si", 0.125, 0.125, 0.1337], ["Si", 0.375, 0.375, 0.1337], ["Si", 0.125, 0.625, 0.1337], ["Si", 0.375, 0.875, 0.1337], ["Si", 0.625, 0.125, 0.1337], ["Si", 0.875, 0.375, 0.1337], ["Si", 0.625, 0.625, 0.1337], ["Si", 0.875, 0.875, 0.1337], ["Si", 0.0003, 0.0006, 0.086], ["Si", 0.2476, 0.2524, 0.089], ["Si", 0.9955, 0.5056, 0.0876], ["Si", 0.248, 0.7529, 0.0911], ["Si", 0.4998, 0.9988, 0.0914], ["Si", 0.7536, 0.2465, 0.0881], ["Si", 0.5004, 0.4999, 0.0891], ["Si", 0.7533, 0.7491, 0.0872], ["Si", 0.1214, 0.3776, 0.0443], ["Si", 0.3739, 0.122, 0.0476], ["Si", 0.1329, 0.874, 0.0429], ["Si", 0.3713, 0.6287, 0.0476], ["Si", 0.6264, 0.3748, 0.045], ["Si", 0.8754, 0.1246, 0.0386], ["Si", 0.6206, 0.8747, 0.0463], ["Si", 0.8771, 0.6306, 0.0374], ["Si", 0.9831, 0.2781, 0.9964], ["Si", 0.2813, 0.9809, 0.0001], ["Si", 0.0349, 0.737, 0.9943], ["Si", 0.2315, 0.5237, 0.0034], ["Si", 0.5121, 0.2295, 0.0046], ["Si", 0.7166, 0.0161, 0.9999], ["Si", 0.4775, 0.7667, 0.0028], ["Si", 0.7666, 0.4755, 0.9977], ["O", 0.3002, 0.8133, 0.4805], ["O", 0.5579, 0.7219, 0.6334], ["O", 0.4524, 0.2759, 0.9574], ["O", 0.0062, 0.8146, 0.9502], ["O", 0.4438, 0.8344, 0.833], ["Lu", 0.5764, 0.7459, 0.7052], ["Lu", 0.1771, 0.0896, 0.8129], ["Lu", 0.0056, 0.1739, 0.7311], ["O", 0.6993, 0.2472, 0.5549], ["O", 0.6303, 0.1323, 0.4615], ["O", 0.6194, 0.1322, 0.9842], ["O", 0.9645, 0.1877, 0.6614], ["Lu", 0.4846, 0.0283, 0.8145], ["Lu", 0.8473, 0.9983, 0.8134], ["O", 0.951, 0.9626, 0.6105], ["O", 0.3099, 0.7341, 0.5611], ["O", 0.4454, 0.7363, 0.7551], ["Lu", 0.1384, 0.5715, 0.5515], ["O", 0.1573, 0.9073, 0.834], ["O", 0.2821, 0.1988, 0.6385], ["O", 0.6651, 0.0956, 0.6397], ["O", 0.1817, 0.7482, 0.7517], ["Lu", 0.8361, 0.1381, 0.6037], ["O", 0.5144, 0.6979, 0.9575], ["O", 0.3908, 0.8829, 0.9843], ["O", 0.4192, 0.9086, 0.6704], ["O", 0.6967, 0.5051, 0.5546], ["O", 0.8789, 0.0227, 0.7406], ["O", 0.1319, 0.6171, 0.8441], ["O", 0.6554, 0.7868, 0.8749], ["Lu", 0.4681, 0.7918, 0.5221], ["Lu", 0.7279, 0.4861, 0.7587], ["Lu", 0.4744, 0.8407, 0.9013], ["O", 0.752, 0.9936, 0.5616], ["Lu", 0.2653, 0.8945, 0.7175], ["O", 0.0505, 0.7609, 0.5549], ["O", 0.1966, 0.0435, 0.5713], ["Lu", 0.2951, 0.4163, 0.6479], ["Lu", 0.6904, 0.0902, 0.7191], ["O", 0.9864, 0.518, 0.7714], ["Lu", 0.4524, 0.0861, 0.6373], ["O", 0.1628, 0.1298, 0.8801], ["Lu", 0.1765, 0.8887, 0.5326], ["O", 0.2498, 0.3812, 0.8748], ["Lu", 0.673, 0.8883, 0.6198], ["O", 0.1598, 0.2564, 0.7696], ["Lu", 0.3546, 0.7567, 0.6296], ["O", 0.4548, 0.1915, 0.5694], ["O", 0.3086, 0.6095, 0.6745], ["Lu", 0.9376, 0.6419, 0.8273], ["Lu", 0.9613, 0.1969, 0.8822], ["O", 0.7818, 0.4217, 0.6472], ["Lu", 0.2435, 0.2474, 0.9274], ["O", 0.5049, 0.1541, 0.7006], ["Lu", 0.4226, 0.4061, 0.8338], ["Lu", 0.1153, 0.0498, 0.6381], ["O", 0.7495, 0.7973, 0.4936], ["Lu", 0.5926, 0.6943, 0.815], ["O", 0.7114, 0.7007, 0.7558], ["O", 0.7061, 0.8884, 0.6916], ["O", 0.7386, 0.9417, 0.9557], ["O", 0.2689, 0.7863, 0.9022], ["Lu", 0.1011, 0.5912, 0.7201], ["O", 0.0011, 0.4911, 0.5038], ["O", 0.2805, 0.2647, 0.4945], ["O", 0.5108, 0.9201, 0.5757], ["Lu", 0.6, 0.1925, 0.9109], ["Lu", 0.2639, 0.7542, 0.8153], ["O", 0.9809, 0.1411, 0.8115], ["Lu", 0.8744, 0.856, 0.541], ["O", 0.5915, 0.6515, 0.4624], ["O", 0.2997, 0.4703, 0.9592], ["O", 0.5152, 0.4344, 0.6199], ["O", 0.2841, 0.497, 0.7866], ["O", 0.884, 0.6361, 0.8944], ["Lu", 0.9973, 0.7574, 0.6263], ["O", 0.8769, 0.3796, 0.9832], ["O", 0.5632, 0.3736, 0.8846], ["Lu", 0.4079, 0.5453, 0.7376], ["O", 0.4709, 0.4696, 0.4968], ["Lu", 0.4984, 0.4984, 0.9344], ["O", 0.9691, 0.3856, 0.8619], ["O", 0.8029, 0.7471, 0.6006], ["O", 0.726, 0.2929, 0.731], ["O", 0.1507, 0.0572, 0.7099], ["O", 0.5438, 0.5054, 0.7893], ["Lu", 0.6883, 0.5734, 0.6182], ["Lu", 0.227, 0.5943, 0.9029], ["Lu", 0.5939, 0.0822, 0.5372], ["O", 0.8165, 0.3062, 0.474], ["O", 0.4955, 0.963, 0.4885], ["O", 0.1214, 0.4205, 0.6831], ["O", 0.4113, 0.2205, 0.8057], ["Lu", 0.5437, 0.3779, 0.5551], ["O", 0.1346, 0.6246, 0.9789], ["Lu", 0.8568, 0.8203, 0.7324], ["O", 0.9558, 0.286, 0.5786], ["Lu", 0.5982, 0.3504, 0.6785], ["O", 0.6601, 0.0253, 0.7866], ["O", 0.0519, 0.2462, 0.95], ["Lu", 0.3386, 0.2082, 0.7383], ["Lu", 0.1192, 0.4145, 0.8147], ["O", 0.6048, 0.5402, 0.7019], ["O", 0.8962, 0.8162, 0.8014], ["O", 0.0042, 0.9432, 0.4936], ["Lu", 0.8416, 0.3839, 0.5348], ["O", 0.1757, 0.8522, 0.6481], ["O", 0.245, 0.422, 0.579], ["Lu", 0.2626, 0.228, 0.5621], ["O", 0.9229, 0.9771, 0.8819], ["O", 0.2325, 0.0433, 0.9553], ["Lu", 0.8238, 0.8207, 0.9102], ["O", 0.0277, 0.5634, 0.607], ["Lu", 0.794, 0.4526, 0.8863], ["Lu", 0.1274, 0.9295, 0.9028], ["O", 0.9603, 0.7016, 0.6923], ["O", 0.1278, 0.1158, 0.4569], ["O", 0.4051, 0.3711, 0.7052], ["O", 0.7585, 0.5419, 0.8256], ["O", 0.1407, 0.634, 0.464], ["O", 0.6956, 0.5008, 0.9516], ["O", 0.7788, 0.2388, 0.8963], ["Lu", 0.9717, 0.3889, 0.6383], ["O", 0.4158, 0.5836, 0.8787], ["O", 0.3289, 0.0138, 0.7694], ["O", 0.5043, 0.04, 0.8851]]}, "definitions": "The barrier for holes is the channel's valence edge less the insulator's, and that for electrons is the insulator's conduction edge less the channel's. By our own rule, the glass's valence edge passes over one filled level for every 20 anions, which in oxides usually puts it 0.2 to 0.7 eV under the highest, and with nitrogen can put it further. Its conduction edge passes over up to as many empty levels that are spread over fewer than ten atoms.", "run_times": ["r²SCAN and HSE06 on the channel's crystal in our DFT code (8 atoms): 26 s on 16 vCPUs (Intel Xeon).", "melt, quench and vibrations of the glass with PET-MAD, 6 runs (100 atoms): 776 to 1,995 s each on 4 vCPUs (AMD EPYC, Intel Xeon).", "r²SCAN relaxation of the glass in our DFT code, 6 runs (100 atoms): 135 to 831 s each on 16 vCPUs (AMD EPYC).", "levels of the glass in our DFT code, once with HSE06 and twice with dielectric-dependent PBE0, 6 runs (100 atoms): 531 to 915 s each on 16 vCPUs (AMD EPYC, Intel Xeon).", "melt and quench of the insulator on the channel with PET-MAD, 10 runs (214 atoms): 497 to 2,232 s each on 16 vCPUs (AMD EPYC, Intel Xeon).", "r²SCAN relaxation of the stack in our DFT code, 10 runs (214 atoms): 142 to 406 s each on 16 vCPUs (Intel Xeon)."]}